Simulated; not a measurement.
{"formula": "Bi2WO6", "space_group": "Pca2_1", "property": "relaxed structure and ground state", "method": {"name": "HSEsol", "program": "dft", "in_general": "The crystal is relaxed with density functional theory in a plane-wave PAW code, using HSEsol, a hybrid of PBEsol with a quarter of exact exchange at short range, with spin. DFT starts from a learned potential's guess (PET-MAD or PET-OMat) where that lies near the starting structure, and from the starting structure too where the guess goes far. A few collinear magnetic orders are tried wherever a moment survives, and the relaxation keeps the starting symmetry unless such an order lowers it. All this is at 0 K, for perfectly ordered crystals, without zero-point energy, spin–orbit coupling, a Hubbard U or long-range dispersion forces. Here r²SCAN relaxes each crystal first and searches its magnetic orders. HSEsol then relaxes it again on a coarser k-mesh, and its energy is corrected to the usual mesh by the change that r²SCAN shows between the two. In HSE06, where we tested it, that leaves an error of about 2 meV per atom in an insulator, and up to 20 in a metal. Where both functionals give a crystal no moments and a gap of over 0.15 eV, and r²SCAN shows that the coarser mesh displaces its structure, that is corrected in the same way.", "caveats": ["Spin–orbit coupling, which is left out, may narrow this gap. In our tests on 266 insulators with bismuth, pooled over methods from PBE and r²SCAN to hybrids and G₀W₀, it took 0.45 eV off the gap in the median, and up to 1.7.", "HSEsol keeps HSE06's screening length, which HSE06's authors chose partly by its agreement with 13 solids' measured band gaps, and this crystal may have been among them."]}, "structure": {"cell": {"a": 5.416, "b": 16.453, "c": 5.44}, "sites": [["Bi", "4a", 0.0235, 0.0767, 0], ["Bi", "4a", 0.0244, 0.5768, 0.4912], ["W", "4a", -0.0036, 0.7503, 0.0316], ["O", "4a", 0.0732, 0.1422, 0.6082], ["O", "4a", 0.0774, 0.6431, 0.098], ["O", "4a", 0.2205, 0.7698, 0.7994], ["O", "4a", 0.2311, 0.2692, 0.8456], ["O", "4a", 0.2344, 1.0009, 0.2856], ["O", "4a", 0.234, 0.5011, 0.7762]], "relaxed_in": "HSEsol", "starting_structure": "a measured one from the Crystallography Open Database", "before_relaxation": {"space_group": "Pca2_1", "cell": {"a": 5.434, "b": 16.432, "c": 5.456}, "sites": [["Bi", "4a", 0.0141, 0.0747, 0], ["Bi", "4a", 0.0261, 0.5803, 0.488], ["W", "4a", 0.0016, 0.7512, 0.015], ["O", "4a", 0.045, 0.1388, 0.595], ["O", "4a", 0.071, 0.6435, 0.078], ["O", "4a", 0.205, 0.7651, 0.771], ["O", "4a", 0.212, 0.265, 0.848], ["O", "4a", 0.238, 0.999, 0.282], ["O", "4a", 0.241, 0.5032, 0.773]]}}, "values": {"volume_Å3_per_atom": 13.46, "density_g_per_cm3": 9.56, "formation_energy_eV_per_atom": -1.711, "band_gap_eV": 3.25, "least_direct_gap_eV": 3.25, "magnetic_order": "none"}, "measured": ["Measured at 296 K: a = 5.434 Å, b = 16.432 Å and c = 5.456 Å (Okudera et al., Acta Crystallographica B, 2018; COD 2108252). The relaxed volume is 0.5% smaller. In the measured cell, the relaxed fractional coordinates put every atom within 0.17 Å of its measured place."], "notes_on_the_results": {"notes": ["Relaxed Bi₂WO₆: space group Pca2_1, 36 atoms in the primitive cell, 13.46 Å³ per atom, 9.56 g/cm³", "Neighbours: Bi1 has 6 O at 2.15 to 2.55 Å. Bi2 has 7 O (6 at 2.15 to 2.55 and 1 at 2.99 Å) [3 more O at 3.48 to 3.56 Å]. W has 6 O (4 at 1.78 to 1.86 and 2 at 2.13 to 2.14 Å) [WO₆ octahedron, uneven bonds, angles 81 to 100°]. O1 and O2 have 1 W at 1.85 to 1.86 Å and 2 Bi at 2.40 to 2.51 Å. O3 has 2 W at 1.78 and 2.14 Å (161° apart). O4 has 2 W at 1.79 and 2.13 Å (153° apart) and 1 Bi at 2.99 Å. O5 and O6 have 4 Bi at 2.15 to 2.55 Å. The shortest Bi–Bi distance is 3.66 Å, Bi–W 3.80 Å and W–W 3.81 Å.", "DFT ends in this structure both from the starting structure and from a learned potential's guess. Those two relaxations were in r²SCAN, from whose result HSEsol went on.", "Formation energy: −1.711 eV per atom, from rhombohedral Bi (space group R-3m), bcc W (space group Im-3m) and O₂ molecules.", "Magnetism: no moments.", "r²SCAN had relaxed the crystal to 13.87 Å³ per atom.", "Band gap (HSEsol): 3.25 eV, direct, at Γ. The valence bands are as high at a point near k = (0.33, 0, 0.33), to within 0.01 eV. Spin–orbit coupling, which is left out, may narrow this gap. In our tests on 266 insulators with bismuth, pooled over methods from PBE and r²SCAN to hybrids and G₀W₀, it took 0.45 eV off the gap in the median, and up to 1.7. On this structure r²SCAN's gap is 2.51 eV, and direct. Here k is in the reciprocal axes of the conventional cell."]}, "run_times": {"this_calculation": ["The learned potential PET-MAD, first guess at the structure, which DFT may not use (36 atoms): 10 s on 4 vCPUs (AMD EPYC).", "r²SCAN single point, 3 runs (36 atoms): from 17 s (12 k-points) to 61 s (18 k-points, spin-polarised) on 4 vCPUs (AMD EPYC), summing to 2.3 min.", "r²SCAN single point, 2 runs (36 atoms, 100 k-points): 19 to 31 s each on 16 vCPUs.", "r²SCAN relaxation, 2 runs (36 atoms): 18 s (18 k-points, 8 steps) and 20 s (12 k-points, 7 steps) on 16 vCPUs (AMD EPYC).", "HSEsol relaxation (36 atoms, 12 k-points, 8 steps): 11 min on 16 vCPUs (AMD EPYC).", "r²SCAN single point with band energies (36 atoms, 18 k-points, bands at 47 k-points): 30 s on 16 vCPUs (AMD EPYC).", "r²SCAN single point with band energies (36 atoms, 18 k-points, bands at 4 k-points): 27 s on 4 vCPUs (AMD EPYC).", "HSEsol single point (36 atoms, 18 k-points): 2.0 min on 16 vCPUs (AMD EPYC).", "Together these used 4.1 vCPU-hours."]}}